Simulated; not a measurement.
{"formula": "TiIrP", "space_group": "P2_1/m", "property": "relaxed structure and formation energy", "method": {"name": "r²SCAN", "program": "our DFT code", "known_error": "On compounds other than oxides and halides in our tests, it missed measured formation enthalpies by 0.06 eV per atom and volumes by 1.6% on average. Its competing phases and elements may have used any of our builds. Put on one zero, their energies agreed within 0.13 meV per atom in nine of ten, but about one magnetic run in fifty ended in another state."}, "notes": ["A learned potential took the relaxation's first steps, and DFT finished it. No distortion of lower symmetry was looked for, except any that an order of spins or orbitals brings, so the crystal may be unstable against one.", "The values with spin–orbit coupling rest on a further run, with no atom moved. All the others leave it out. In our tests on six compounds, our DFT code and VASP differed by 0.01 eV per atom on average in the coupling's effect on the formation energy.", "The hull is built from a list of measured and predicted phases of these elements, in the same method. Most of those were relaxed by a learned potential and then loosely by DFT, which in a few left the potential's cell as it was.", "In our tests the cohesive energies of 22 transition metals missed by 0.4 eV per atom on average, and a compound carries its elements' errors in proportion.", "The states at the Fermi level are averaged over about 0.1 eV.", "A label such as Ti1 counts that element's sites, in the structure's order.", "The formation energy is relative to ω-Ti (lower in r²SCAN than its usual form), fcc Ir and black P (measured enthalpies usually start from red P or else from white P, which lies higher)."], "structure": {"cell": {"a": 6.269, "b": 3.729, "c": 10.712, "beta": 90.47}, "sites": [["Ti", "2e", 0.0244, 0.25, 0.2128], ["Ti", "2e", 0.5318, 0.25, 0.1159], ["Ti", "2e", 0.6498, 0.25, 0.4217], ["Ir", "2e", 0.0253, 0.25, 0.5932], ["Ir", "2e", 0.1493, 0.25, 0.9587], ["Ir", "2e", 0.6331, 0.25, 0.7083], ["P", "2e", 0.2487, 0.25, 0.4178], ["P", "2e", 0.2701, 0.25, 0.7528], ["P", "2e", 0.7538, 0.25, 0.916]], "relaxed_in": "r²SCAN", "before_relaxation": {"source": "a calculated one from the Alexandria database", "space_group": "P2_1/m", "cell": {"a": 6.304, "b": 3.752, "c": 10.76, "beta": 90.54}, "sites": [["Ti", "2e", 0.0248, 0.25, 0.2133], ["Ti", "2e", 0.5327, 0.25, 0.1169], ["Ti", "2e", 0.6504, 0.25, 0.4213], ["Ir", "2e", 0.0249, 0.25, 0.5929], ["Ir", "2e", 0.1504, 0.25, 0.9599], ["Ir", "2e", 0.6325, 0.25, 0.7074], ["P", "2e", 0.2492, 0.25, 0.4174], ["P", "2e", 0.2696, 0.25, 0.7531], ["P", "2e", 0.7532, 0.25, 0.9158]]}}, "values": {"formation_energy_eV_per_atom": -1.11, "energy_above_hull_meV_per_atom": 23, "cohesive_energy_eV_per_atom": 6.17, "band_gap_eV": 0.0, "states_at_fermi_level_per_eV_per_atom": 0.35, "unenhanced_sommerfeld_coefficient_mJ_per_K2_per_mol_of_atoms": 0.83, "density_g_per_cm3": 10.79, "volume_Å3_per_atom": 13.91, "magnetic_order": "none", "formation_energy_with_spin_orbit_eV_per_atom": -1.096, "band_gap_with_spin_orbit_eV": 0.0, "states_at_fermi_level_with_spin_orbit_per_eV_per_atom": 0.35, "dimensions_of_bonding": 3, "is_polar": false, "nearest_neighbours_Å": {"Ir–P": 2.29, "Ti–P": 2.51}, "neighbours": {"Ti1": "5 P (1 at 2.60, 2 at 2.65 and 2 at 2.71 Å), 7 Ir at 2.81 to 2.96 Å and 3 Ti (1 at 3.25, 1 at 3.26 and 1 at 3.35 Å)", "Ti2": "5 P (1 at 2.56, 2 at 2.61 and 2 at 2.64 Å), 5 Ir (4 at 2.85 and 1 at 2.92 Å) and 5 Ti (2 at 3.13, 1 at 3.25 and 2 at 3.35 Å)", "Ti3": "5 P (1 at 2.51, 2 at 2.61 and 2 at 2.69 Å), 6 Ir at 2.77 to 3.07 Å and 4 Ti (2 at 3.14, 1 at 3.26 and 1 at 3.35 Å)", "Ir1": "4 P (1 at 2.29, 1 at 2.35 and 2 at 2.54 Å), 3 Ir (2 at 2.75 and 1 at 2.76 Å) and 5 Ti (2 at 2.77, 2 at 2.81 and 1 at 2.97 Å) [IrP₄ tetrahedron, uneven bonds, angles 95 to 119°]", "Ir2": "4 P (1 at 2.34, 2 at 2.37 and 1 at 2.52 Å), 2 Ir at 2.79 Å and 6 Ti at 2.83 to 2.92 Å [IrP₄ tetrahedron, angles 99 to 117°]", "Ir3": "4 P (1 at 2.33, 1 at 2.34 and 2 at 2.42 Å), 1 Ir at 2.76 Å and 7 Ti at 2.85 to 3.07 Å [IrP₄ tetrahedron, angles 97 to 116°]", "P1": "5 Ir (1 at 2.35, 2 at 2.42 and 2 at 2.54 Å) and 4 Ti (1 at 2.51, 1 at 2.60 and 2 at 2.61 Å)", "P2": "3 Ir (1 at 2.29, 1 at 2.33 and 1 at 2.34 Å) and 6 Ti (2 at 2.64, 2 at 2.65 and 2 at 2.69 Å) [PIr₃Ti₆ tricapped trigonal prism]", "P3": "4 Ir (1 at 2.34, 2 at 2.37 and 1 at 2.52 Å) and 5 Ti (1 at 2.56, 2 at 2.61 and 2 at 2.71 Å)"}, "lowest_mixture_of_other_formulas": [{"formula": "TiP", "space_group": "P6_3/mmc", "share_of_atoms": 0.476, "formation_energy_eV_per_atom": -1.314, "structure_is_from": "the Materials Project"}, {"formula": "TiIr3", "space_group": "Pm-3m", "share_of_atoms": 0.381, "formation_energy_eV_per_atom": -0.782, "structure_is_from": "the Materials Project"}, {"formula": "IrP2", "space_group": "P2_1/c", "share_of_atoms": 0.143, "formation_energy_eV_per_atom": -0.829, "structure_is_from": "the Materials Project"}], "energy_above_that_mixture_meV_per_atom": -68}, "notes_on_the_results": {"notes": ["Through its 5 P, Ti1 shares edges with 5 Ti and 7 Ir, and corners with 11 Ti (Ti–P–Ti 123 to 141°) and 5 Ir. Through its 5 P, Ti2 shares edges with 7 Ti and 5 Ir, and corners with 8 Ti (Ti–P–Ti 135 to 141°) and 8 Ir. Through its 5 P, Ti3 shares edges with 6 Ti and 6 Ir, and corners with 7 Ti (Ti–P–Ti 123 to 140°) and 9 Ir. Through its 4 P, Ir1 shares edges with 5 Ti and 3 Ir, and corners with 8 Ti and 8 Ir (Ir–P–Ir 95 to 139°). Through its 4 P, Ir2 shares edges with 6 Ti and 2 Ir, and corners with 9 Ti and 7 Ir (Ir–P–Ir 104 to 128°). Through its 4 P, Ir3 shares edges with 7 Ti and 1 Ir, and corners with 5 Ti and 11 Ir (Ir–P–Ir 101 to 139°).", "The crystal lies 23 meV per atom above another structure of this formula, one built by analogy with a form of TiCoP, in space group Pnma. That structure has a formation energy of −1.133 eV per atom and 13.8 Å³ per atom, and is listed with 12 atoms in its primitive cell. On its own mesh of k-points, that structure's gap is zero in r²SCAN.", "No lower state came from starting with parallel or opposed spins."]}, "run_times": {"relaxation_and_ground_state": ["The learned potential PET-MAD, first guess at the structure, which DFT may not use (18 atoms): 11 s on 4 vCPUs (Intel Xeon).", "Our DFT code, r²SCAN single point (18 atoms, 40 k-points, spin-polarised): 23 s on 4 vCPUs (Intel Xeon).", "Our DFT code, r²SCAN single point, 12 runs (18 atoms): from 6 s (144 k-points, light settings) to 25 s (144 k-points, spin-polarised, light settings) on 16 vCPUs, summing to 2.9 min.", "Our DFT code, r²SCAN relaxation (18 atoms, 150 k-points, 6 steps): 16 s on 16 vCPUs (Intel Xeon).", "Our DFT code, r²SCAN single point with band energies (18 atoms, 180 k-points, bands at 260 k-points): 18 s on 16 vCPUs (Intel Xeon).", "Our DFT code, r²SCAN single point with density of states (18 atoms, 72 k-points, 576-point k-mesh for the density of states): 17 s on 16 vCPUs (Intel Xeon).", "Our DFT code, r²SCAN+SOC single point with density of states (18 atoms, 72 k-points, 576-point k-mesh for the density of states): 52 s on 16 vCPUs (Intel Xeon).", "Together these used 76 vCPU-minutes."]}}